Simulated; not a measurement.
{"material": "amorphous As₁₉Te₈₁", "nominal_atomic_percent": {"As": 19.0, "Te": 81.0}, "how_its_cells_were_made": "A learned potential (a NEP) cooled 6 melts of about 100 atoms (starting temperature 1200 K) at 0.7 to 2.1 K/ps, under 0.3 GPa, and another, PET-MAD, annealed them. VASP, in r²SCAN+rVV10 without spin, then relaxed each glass's atoms and volume at 0 K. The melts were cooled under a load, which was chosen to bring six trial glasses near their measured densities. So fast a quench leaves more disorder than a real glass has, and the composition may really crystallise or unmix.", "cell": "Number 1 of 6. One cell's values scatter about the glass's.", "atoms_in_the_cell": {"As": 20, "Te": 84}, "structure": {"method": "A learned potential's quench, last relaxed in r²SCAN+rVV10 by our DFT code.", "cubic_cell_side_angstrom": 15.422, "positions_angstrom": {"As": [[10.59, 6.54, 3.2], [9.75, 15.23, 4.39], [5.5, 1.95, 13.3], [14.81, 4.22, 8.83], [14.9, 0.12, 6.95], [15.22, 3.77, 0.37], [6.14, 7.42, 11.88], [13.39, 14.66, 8.69], [1.56, 5.31, 8.29], [14.15, 5.69, 1.57], [1.84, 7.45, 2.74], [5.11, 14.02, 0.56], [15.28, 14.85, 14.65], [2.98, 3.25, 8.33], [5.42, 0.88, 1.51], [9.79, 3.56, 5.84], [7.52, 13.64, 7.13], [13.1, 13.59, 14.84], [9.51, 7.13, 9.93], [13.68, 0.92, 12.0]], "Te": [[8.94, 5.61, 0.05], [11.34, 14.47, 2.44], [9.85, 6.15, 5.79], [12.57, 8.28, 3.5], [1.41, 2.11, 12.03], [10.73, 10.65, 0.79], [0.11, 8.46, 6.27], [5.59, 15.26, 7.82], [11.16, 9.15, 9.65], [9.27, 10.58, 8.27], [9.6, 9.66, 5.62], [8.89, 12.56, 10.84], [1.44, 6.32, 5.07], [15.29, 10.78, 9.66], [4.16, 3.47, 11.58], [12.77, 1.58, 6.26], [14.46, 1.18, 2.89], [12.0, 3.42, 13.03], [14.79, 14.13, 10.87], [1.08, 3.05, 2.53], [6.97, 8.84, 5.13], [5.79, 11.35, 9.78], [12.12, 4.34, 2.59], [3.98, 12.71, 2.6], [1.2, 1.53, 9.25], [7.74, 1.52, 0.49], [2.75, 14.47, 11.59], [11.11, 14.05, 6.29], [11.68, 1.78, 15.25], [12.56, 1.54, 9.69], [2.79, 9.64, 12.47], [8.76, 9.42, 2.4], [7.55, 5.09, 2.45], [3.71, 1.94, 15.21], [13.77, 11.41, 7.37], [5.58, 10.91, 12.65], [11.31, 5.15, 10.09], [7.48, 13.04, 1.15], [8.39, 11.62, 13.37], [12.9, 7.54, 6.26], [4.12, 8.65, 3.28], [0.32, 10.08, 3.61], [14.62, 8.11, 13.71], [2.56, 10.72, 9.2], [5.34, 14.87, 12.4], [5.61, 11.17, 5.93], [5.15, 6.43, 14.16], [15.12, 13.18, 5.73], [7.63, 13.67, 4.44], [1.8, 5.19, 14.81], [0.18, 4.68, 12.08], [2.97, 14.78, 4.2], [11.71, 12.9, 11.0], [9.29, 3.55, 12.19], [12.98, 11.5, 13.22], [2.36, 2.61, 5.81], [0.25, 14.41, 1.81], [1.56, 13.05, 13.77], [8.73, 2.8, 3.46], [14.4, 3.87, 6.22], [12.72, 6.61, 14.97], [2.84, 10.51, 4.95], [3.34, 5.4, 1.84], [13.6, 6.63, 9.18], [5.48, 10.56, 0.27], [11.57, 15.1, 13.28], [2.09, 6.42, 10.61], [8.75, 7.72, 12.41], [11.98, 11.8, 2.95], [4.94, 2.49, 4.82], [14.29, 10.12, 0.2], [3.45, 8.62, 14.94], [3.53, 13.79, 6.77], [6.55, 4.95, 10.95], [6.38, 8.79, 8.89], [8.03, 3.26, 7.76], [8.28, 14.6, 14.3], [7.41, 7.98, 0.39], [6.08, 5.28, 7.68], [3.63, 8.11, 8.44], [8.66, 0.98, 11.48], [1.35, 11.18, 1.08], [9.4, 15.22, 8.18], [5.43, 5.19, 4.93]]}}, "density": {"method": "The volume that VASP's r²SCAN+rVV10 gave after the learned potential's quench.", "known_error": "It was about 4% under the measured density in 32 chalcogenide glasses and films.", "g_per_cm3": 5.53}, "thermal_conductivity": {"method": "Calculated by the harmonic theory of Allen and Feldman, in r²SCAN+rVV10 without spin, by our plane-wave PAW DFT code. That relaxed the cell's atoms again at its volume, to 0.003 eV/Å, and found its force constants by perturbation theory, at 300 eV and Γ. They were interpolated to 4×4×4 wavevectors. The long-ranged forces of the Born charges are left out in this cell, where the filled and empty levels at that k-point, which may be a defect's, lie within 0.5 eV, and the levels there are smeared by 0.05 eV. A mode's diffusivity sums its couplings to the others by the heat flux, and we gave that sum's delta function a Gaussian's standard deviation of 0.25 meV, which is four spacings of the lower half of the modes. The modes have Bose–Einstein statistics, and the structure is frozen at every temperature. Anharmonicity, the long free paths of sound waves, any electrons' heat and a film's interfaces are left out.", "known_error": "It usually reads low, and it failed its check on changes. For about 35 chalcogenide glasses and films at room temperature, it gave a median of about 0.75 of the measured value, and 0.6 to 1.15 for eight in ten. Most bulk selenides read about 0.7, as did Ge₂Sb₂Te₅, the best-measured film, while one laboratory's films and two Te-rich glasses mostly read high. It followed the changes among bulk Ge–Ga–Se glasses, but among like tellurides it did worse than assuming none. Other temperatures are unchecked, and many such glasses soften or crystallise below 600 K.", "at_300_k_w_per_m_k": 0.124, "along_x_y_and_z_at_300_k_w_per_m_k": [0.121, 0.121, 0.131], "by_temperature_w_per_m_k": {"100 K": 0.118, "150 K": 0.122, "200 K": 0.123, "250 K": 0.124, "300 K": 0.124, "400 K": 0.124, "500 K": 0.125, "600 K": 0.125}}, "notes_on_the_results": {"remarks": ["1 of the 6 melts showed Bragg peaks at first, and ended amorphous only when cooled again, faster."]}, "run_times": ["r²SCAN+rVV10 relaxation, perturbation theory and Allen–Feldman sums in our DFT code (104 atoms): 3,607 s on 16 vCPUs (AMD EPYC)."]}